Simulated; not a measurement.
{"formula": "Rb3DySc2Te6", "space_group": "C2/m", "property": "relaxed structure and formation energy", "method": {"name": "r²SCAN+rVV10", "program": "our DFT code"}, "notes": ["A learned potential took the relaxation's first steps, and DFT finished it. No distortion of lower symmetry was looked for, except any that an order of spins or orbitals brings, so the crystal may be unstable against one.", "The hull is built from a list of measured and predicted phases of these elements, in the same method. Most of those were relaxed by a learned potential and then loosely by DFT, which in a few left the potential's cell as it was.", "A label such as Rb1 counts that element's sites, in the structure's order.", "The formation energy is relative to bcc Rb, hcp Dy (taken without spin, though weak 5d moments would lower that metal by about 20 meV per atom in r²SCAN with 4f frozen), hcp Sc (ferromagnetic in r²SCAN+rVV10, unlike the real metal; the moments lower that metal by about 40 meV per Sc atom) and trigonal Te.", "Our list of phases has no other structure of this formula, so none was compared.", "Dy is calculated as trivalent, with its 4f electrons held in the core, so their moment and levels are left out. Its PAW file is pslibrary's, regenerated with an added f projector that was set by agreement with VASP.", "Holding 4f in the core leaves false steps in formation energy from one lanthanide to the next. The energy above the hull mostly cancels these steps. A frozen 4f shell overstates the lanthanides' contraction. In our r²SCAN tests against measured cells, insulators' volumes were typically 2% too large with Pr or Nd and 1 to 2% too small with Dy to Tm, against 0.5% too large with Y, La or Lu.", "The gap in r²SCAN+rVV10 is typically 20 to 30% too narrow, by our tests."], "structure": {"cell": {"a": 7.555, "b": 13.083, "c": 8.775, "beta": 106.69}, "sites": [["Rb", "2a", 0, 0, 0], ["Rb", "4g", 0, 0.3372, 0], ["Dy", "2d", 0, 0.5, 0.5], ["Sc", "4h", 0, 0.1672, 0.5], ["Te", "4i", 0.2203, 0, 0.6936], ["Te", "8j", 0.2373, 0.3279, 0.6953]], "relaxed_in": "r²SCAN+rVV10", "before_relaxation": {"source": "a calculated one from the Alexandria database", "space_group": "C2/m", "cell": {"a": 7.63, "b": 13.214, "c": 8.881, "beta": 106.67}, "sites": [["Rb", "2a", 0, 0, 0], ["Rb", "4g", 0, 0.3367, 0], ["Dy", "2d", 0, 0.5, 0.5], ["Sc", "4h", 0, 0.1671, 0.5], ["Te", "4i", 0.2192, 0, 0.6917], ["Te", "8j", 0.2367, 0.3277, 0.693]]}}, "values": {"formation_energy_eV_per_atom": -1.528, "energy_above_hull_meV_per_atom": 4, "band_gap_eV": 1.25, "gap_is_direct": false, "least_direct_gap_eV": 1.82, "density_g_per_cm3": 5.09, "volume_Å3_per_atom": 34.62, "magnetic_order_without_4f_moments": "none", "dimensions_of_bonding": 3, "is_polar": false, "nearest_neighbours_Å": {"Sc–Te": 2.97, "Dy–Te": 3.07, "Rb–Te": 3.55}, "neighbours": {"Rb1": "6 Te (2 at 3.55 and 4 at 3.62 Å)", "Rb2": "6 Te (2 at 3.56, 2 at 3.60 and 2 at 3.62 Å)", "Dy": "6 Te at 3.07 Å [DyTe₆ octahedron, angles 86 to 94°]", "Sc": "6 Te at 2.97 Å [ScTe₆ octahedron, angles 85 to 93°]", "Te1": "2 Sc at 2.97 Å, 1 Dy at 3.07 Å and 3 Rb (1 at 3.55 and 2 at 3.60 Å)", "Te2": "2 Sc at 2.97 Å, 1 Dy at 3.07 Å and 3 Rb (1 at 3.56 and 2 at 3.62 Å)"}, "lowest_mixture_of_other_formulas": [{"formula": "RbScTe2", "space_group": "R-3m", "share_of_atoms": 0.667, "formation_energy_eV_per_atom": -1.474, "structure_is_by_analogy": true}, {"formula": "RbDyTe2", "space_group": "R-3m", "share_of_atoms": 0.333, "formation_energy_eV_per_atom": -1.65, "structure_is_by_analogy": true}], "energy_above_that_mixture_meV_per_atom": 4}, "notes_on_the_results": {"notes": ["Through its 6 Te, Dy shares edges with 6 Sc. Through its 6 Te, Sc shares edges with 3 Dy and 3 Sc. That count leaves out Rb.", "No moments survive from a start with parallel spins.", "The band gap is indirect, from Γ to the zone-boundary point k = (0, 1, 0). The least direct gap lies at Γ. The calculation leaves out spin–orbit coupling, which may narrow its gap. In our tests on 257 tellurides, it took 0.2 eV off the gap in the median, and up to 0.6. Here k is in the reciprocal axes of the conventional cell.", "A further run with spin–orbit coupling gave no result, since in it the electrons did not reach self-consistency."], "on_the_method": {"known_error": "On compounds with a large volume per atom in our tests, it missed measured formation enthalpies by 0.06 eV per atom and volumes by 1.7% on average. Its competing phases and elements may have used any of our builds. Put on one zero, their energies agreed within 0.13 meV per atom in nine of ten, but about one magnetic run in fifty ended in another state."}}, "run_times": {"relaxation_and_ground_state": ["The learned potential PET-OMat, first guess at the structure, which DFT may not use (12 atoms): 7 s on 4 vCPUs (AMD EPYC).", "Our DFT code, r²SCAN+rVV10 single point (12 atoms, 3×3×3 k-mesh, spin-polarised): 52 s on 4 vCPUs (Intel Xeon).", "Our DFT code, r²SCAN+rVV10 single point (12 atoms, 100 k-points): 11 s on 16 vCPUs (Intel Xeon).", "Our DFT code, r²SCAN+rVV10 relaxation (12 atoms, 3×3×3 k-mesh, 5 steps): 13 s on 16 vCPUs (Intel Xeon).", "Our DFT code, r²SCAN+rVV10 single point with band energies, 3 runs (12 atoms, 3×3×3 k-mesh): from 13 s (bands at 34 k-points) to 23 s (bands at 45 k-points) on 16 vCPUs (Intel Xeon), summing to 51 s."]}}